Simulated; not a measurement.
{"material": "amorphous Al₁O₁.₂₉N₀.₁₄ on monolayer MoS₂", "family": "amorphous insulators on monolayer channels", "design": {"channel": "MoS2", "host": "Al", "guest": null, "share": 0.1, "nitrogen": 0.1}, "what": "band alignment of amorphous Al₁O₁.₂₉N₀.₁₄ and monolayer MoS₂, as the mean of 11 stacks", "method": "A stack is periodic, with one perfect trigonal prismatic sheet of 12 formula units between the two faces of a film of the insulator. The film was melted and quenched alone by the learned potential PET-MAD, with every mass set to 25 u, and four hydrogens on each face, which extra anions balance (two H₂O in an oxide). Restraints kept it within 21 Å, the anions apart, and each hydrogen on an anion near its face. That potential, with D3's dispersion, laid the sheet on the film and set the stack's height. Then r²SCAN+rVV10 relaxed its atoms for up to about eight steps at Γ, and r²SCAN at one other k-point lined up the sheet and the film's middle by the potentials at their atoms. The insulator's edges are medians over 6 cells of the glass alone, which PET-MAD quenched and r²SCAN relaxed. They are from PBE0 with 1/ε∞ of exact exchange, in one snapshot of PET-MAD's zero-point and 300 K vibrations. The sheet is cut from the 2H crystal, as r²SCAN+rVV10 relaxes that. Its edges are the free sheet's in HSE06, each moved as spin–orbit coupling moves r²SCAN's. The code is our DFT code, but for the crystal, the spin–orbit shifts and the glass's ε∞, which are VASP's. VASP is version 6.6.1, in our patched build r9 for the channel, and our patched build r10 for the permittivity. Stacks and cells of the glass are tested by their structures, with limits of our own, and those that fail are left out of the means. A stack fails if its film flew apart in the melt, if its film is polarised, if it holds a molecule of N₂, or if it partly crystallised. A cell of the glass fails for either of the last two reasons, and also counts as partly crystallised if neighbouring cations' bond-order vectors q₆ overlap by over 0.5 on average. One with a bond between two anions is also run in r²SCAN on 2×2×2 k-points, and fails unless it has a gap of at least 0.5 eV there. Any that fail several tests are counted under only one. The method's own check against measurements was made without these tests. A film counts as polarised if its ions' formal charges, such as −2 for O, add up to a dipole of over 15 e Å, or if its potential varies by over 1 eV with depth. That potential is r²SCAN's at the atoms, less the bulk glass's, averaged over each of six layers 3 Å deep, and without the part that the two surfaces share in the median of this design's films. PET-MAD gives forces in two ways, as the gradient of its energy and by a quicker direct prediction, which needn't agree with it. The glass alone was quenched with the gradient. The stacks, and the glasses in the method's own check against measurements, were quenched with the direct forces. The optical permittivity is from r²SCAN in VASP.", "check_against_measurements": {"summary": "This method failed its check, against 20 barriers for holes by photoemission on MoS₂ and WS₂ of one or more layers. A change of insulator was 1.31 eV off (root mean square), where 0.5 was allowed and predicting no change gives 1.28. The values were 1.0 eV off, and the worst, one each of TiO₂ and ZnO, 2.5 eV. Three changes of channel on silica were 0.95 eV off, against 0.57. Six conduction edges by internal photoemission were from 0.4 eV too low to 1.4 eV too high. These figures are from before hydrogen was tethered to the anions in the melt. The channel's gap, which the barrier for electrons subtracts, is unchecked, as are the density, the permittivity and the bonds.", "properties": {}}, "caveats": ["A stack has a gap if r²SCAN gives it over 0.3 eV at its one k-point. The others are averaged in, and the mean is unsound if they are the majority.", "By our own rule, a cell is partly crystallised if its cations' strongest Bragg peak is over half a perfect crystal's. Glassy ones have 0.15 to 0.4 of it, and some lie between.", "The hybrid's gaps of these glasses can miss those of real films by about 2 eV either way. Silica's is 9.9 eV against a measured 8.9 (Afanas'ev and Stesmans, 2000).", "The quick quench leaves defects in some films, such as molecules of water, or silicon with under four anions."], "caution": "Some of these results are doubtful; see the notes after them.", "against_photoemission": "This very pair wasn't compared. In the check's Al₂O₃ on monolayer MoS₂, the insulator's conduction edge over the channel's valence edge is 0.31 eV above one group's measured value, and the barrier for holes is 0.61 eV below one group's measured value. In the check's Al₂O₃ on multilayer MoS₂, the barrier for holes is within 0.1 eV of the median of 2 series of measurements (whose values span 0.0 eV). Nitrogen moves the valence edge, and this design may miss by another amount.", "percent_of_stacks_with_a_gap": 100.0, "channel_gap_ev": 2.088, "values": {"electron_barrier_ev": 2.138, "hole_barrier_ev": 2.369, "insulator_gap_ev": 6.596, "density_g_cm3": 3.122, "optical_permittivity": 2.936}, "standard_errors_of_sampling": {"electron_barrier_ev": 0.113, "hole_barrier_ev": 0.129, "insulator_gap_ev": 0.047, "density_g_cm3": 0.044, "optical_permittivity": 0.029}, "standard_deviation_between_stacks_ev": 0.362, "with_the_glass_edges_from": {"r2scan": {"electron_barrier_ev": 1.449, "hole_barrier_ev": 0.659}, "hse06": {"electron_barrier_ev": 1.637, "hole_barrier_ev": 1.44}, "dielectric_dependent_pbe0_at_rest": {"electron_barrier_ev": 2.263, "hole_barrier_ev": 2.434}}, "tests_of_the_structures": {"stacks": {"calculated": 16, "passed": 11, "polarised": 5}, "cells_of_the_glass": {"calculated": 6, "passed": 6}}, "estimate_for_four_sheets": {"how": "No such stack was calculated. Four free sheets' edges are placed by the potentials at their outermost sheet's atoms, in the monolayer's line-up. They are from a 6×6 k-mesh, which can widen the gap by about 0.1 eV.", "electron_barrier_ev": 2.146, "hole_barrier_ev": 2.909, "channel_gap_ev": 1.541}, "definitions": "The barrier for holes is the channel's valence edge less the insulator's, and that for electrons is the insulator's conduction edge less the channel's. By our own rule, the glass's valence edge passes over one filled level for every 20 anions, which in oxides usually puts it 0.2 to 0.7 eV under the highest, and with nitrogen can put it further. Its conduction edge passes over up to as many empty levels that are spread over fewer than ten atoms.", "notes_on_the_results": {"caveats": ["The barriers rest on the dipoles of the film's faces, which the potential and the assumed amount of hydrogen set, and the standard errors leave that out. The potential feels no long-range field, and nothing keeps a film unpolarised. So a stack's barriers are for the film's middle, between faces whose own can differ by up to 1 eV in the stacks that count. An insulator that is grown on a sheet may meet it quite differently, and its screening of the sheet's gap isn't included."]}, "run_times": ["r²SCAN and HSE06 on the channel in our DFT code, 2 runs (3 to 12 atoms): 8 to 30 s each on 16 vCPUs (AMD EPYC, Intel Xeon).", "melt and quench of the film with PET-MAD, 16 runs (150 atoms): 2,369 to 3,642 s each on 4 vCPUs (AMD EPYC).", "relaxation of the sheet on the film with PET-MAD and D3, 16 runs (186 atoms): 298 to 950 s each on 4 vCPUs (AMD EPYC, Intel Xeon).", "r²SCAN+rVV10 relaxation of the stack in our DFT code, 16 runs (186 atoms): 62 to 289 s each on 16 vCPUs (AMD EPYC, Intel Xeon).", "melt, quench and vibrations of the glass with PET-MAD, on its energy's gradient, 6 runs (124 atoms): 2,167 to 2,810 s each on 4 vCPUs (Intel Xeon).", "r²SCAN relaxation of the glass in our DFT code, 6 runs (124 atoms): 77 to 310 s each on 16 vCPUs (AMD EPYC).", "levels of the glass in our DFT code, once with HSE06 and twice with dielectric-dependent PBE0, 6 runs (124 atoms): 127 to 286 s each on 16 vCPUs (AMD EPYC, Intel Xeon)."]}